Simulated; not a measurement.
{"formula": "NaMn2AsO6", "space_group": "R3", "property": "orbital make-up of the electronic states", "method": {"name": "r²SCAN+U (U = 1.7 eV on Mn), with Löwdin's projections of the states", "program": "our DFT code", "known_error": "In our tests on eleven compounds of Cr to Ni, VASP's U, which acts on other orbitals than our DFT code's, gave the d states 1 to 9 points more of the valence edge, in one made the lowest empty state another band's, and moved the d states' centre up by up to 0.4 eV and the anion's p down by up to 0.6 in the five where those were compared, while another choice of orbitals often changes a share by 10 to 60% of itself."}, "notes": ["Our DFT code projects the states on free atoms' orbitals, made orthogonal by Löwdin's method, and our own script averages over energy, so counts and shares are approximate.", "A shell's centre is the mean energy of the middle 80% of its filled states, over all its element's atoms, and its marks are the means around their 10% and 90% points. Its count includes its share of the bonds, so a formally empty shell has one too.", "What a shell has below the lowest energy that is counted, as in the 2s bands of N, O and F, is left out, so its count can be short.", "Energies are from the valence-band top, and states are counted down to −12 eV, or −17 for As 4s. A shell may have gaps between its marks, so its centre is a mean and needn't be a level. Weight in a distant band can pull a mark far out, and the centre too.", "The U lowers the filled states of the shell that it acts on and raises the empty ones, so these figures depend on its size.", "The shares of the highest filled and the lowest empty state are means over any states that are degenerate with them. Those within 0.3 eV can differ, since a flatter band nearby can outweigh that state.", "The rest of the states lies in shells that aren't named, such as most elements' outer s, or in no orbital, as between the atoms. Most metals' empty p shells aren't projected on, so their neighbours' counts and shares take in part of that weight.", "The remaining notes are on the crystal's structure and ground state.", "In our tests on oxides, the gap in r²SCAN with a U missed measured ones by 0.5 eV on average, and was about as often too wide as too narrow.", "r²SCAN+U can choose the wrong magnetic order, or give one to a crystal that really has none."], "values": {"filled_shells": {"Mn 3d": {"electrons_per_atom": 5.0, "centre_eV": -3.6, "lower_mark_eV": -6.3, "upper_mark_eV": -1.1}, "As 4s": {"electrons_per_atom": 0.7, "centre_eV": -10.2, "lower_mark_eV": -10.5, "upper_mark_eV": -8.3}, "As 4p": {"electrons_per_atom": 1.1, "centre_eV": -6.42, "lower_mark_eV": -7.2, "upper_mark_eV": -3.9}, "O 2p": {"electrons_per_atom": 5.0, "centre_eV": -3.78, "lower_mark_eV": -6.9, "upper_mark_eV": -1.7}}, "shares_within_0.3_eV_of_the_valence_band_top_percent": {"O 2p": 52, "Mn 3d": 45, "the rest": 3}, "shares_within_0.3_eV_of_the_conduction_band_bottom_percent": {"Mn 3d": 49, "O 2p": 42, "As 4p": 1, "the rest": 7}, "shares_of_the_highest_filled_state_percent": {"O 2p": 54, "Mn 3d": 43, "the rest": 3}, "shares_of_the_lowest_empty_state_percent": {"Mn 3d": 49, "O 2p": 41, "As 4p": 2, "the rest": 8}, "other_spins_edge_below_the_valence_band_top_eV": 1.7, "other_spins_edge_above_the_conduction_band_bottom_eV": 0.67, "top_and_bottom_have_opposite_spins": false}, "structure": {"cell": {"a": 4.999, "c": 14.662}, "sites": [["Na", "3a", 0, 0, 0], ["Mn", "3a", 0, 0, 0.2017], ["Mn", "3a", 0, 0, 0.7214], ["As", "3a", 0, 0, 0.5235], ["O", "9b", 0.0366, 0.3388, 0.1248], ["O", "9b", 0.0714, 0.7182, 0.2681]], "relaxed_in": "r²SCAN+U (U = 1.7 eV on Mn)", "starting_structure": "a calculated one from the Alexandria database"}, "ground_state": {"method": "r²SCAN+U", "program": "our DFT code", "energy_above_hull_meV_per_atom": 45, "magnetic_order": "ferromagnetic"}, "notes_on_the_results": {"notes": ["The remaining notes are on the crystal's structure and ground state.", "The gap depends on the magnetic order: on the k-points of the final runs in r²SCAN+U, an order with opposed spins at +0.6 meV per Mn has a gap about 0.4 eV wider than the given order's."]}, "run_times": {"this_property": ["Our DFT code, r²SCAN+U single point with density of states (10 atoms, 6×6×6 k-mesh, 14×14×14 k-mesh for the density of states, spin-polarised): 84 s on 16 vCPUs (Intel Xeon)."]}}